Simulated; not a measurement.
{"material": "amorphous SiO₂/largely crystalline HfO₂ with an oxide layer of 75% Ca and 25% In", "family": "dipole layers between amorphous silica and largely crystalline hafnia", "design": {"dopant": "In", "codopant": "Ca", "share": 75}, "added_cations_1e14_per_cm2": {"Ca": 5.44, "In": 1.81}, "method": "Learned potentials made this structure. NEP89 quenched the two films, and PET-MAD relaxed them, and then, with every mass set to 25 u, melted the middle of the stack at 5000 K, held it at 3200 K for 4.5 ps, cooled it to 1400 K in 9 ps and then to 100 K, and relaxed it. r²SCAN at 500 eV (PAW, Γ point, dipole correction) then relaxed it for up to 12 steps, towards 0.12 eV/Å. Atoms tagged 0 stayed where the potentials put them, and those tagged 2 moved as one body. The undoped stacks' and crystalline oxides' values were calculated beforehand in the DFT code, with the same PAW files. A threshold shift is the vacuum step of a blank, which is the same stack with a layer of HfO₂, less this stack's.", "check_against_measurements": "This method missed its check: for six elements, differences between mean shifts were 0.32 V off, where 0.25 was allowed and predicting no change gives 0.44. That supports a large change's direction, and not its size. The other quantities are unchecked. No measured shift was compared for Ca. No measured shift was compared for In.", "limits": "There is no silicon channel, gate metal or fixed charge, and the layer was put at the interface by hand. The potentials have no explicit long-range electrostatics. PET-MAD's energies favour large dipoles more than r²SCAN's do, so it probably exaggerates differences between layers. The slab's free faces can set its gap. The melt's height is fixed by an assumed volume for each oxide, which the added thickness mostly repeats.", "note": "This is one small glass. Its step scatters from glass to glass by 0.6 to 1.2 V, depending on the layer, so only the mean of many is a prediction. A state's shares are as the DFT code divides it among the atoms, and another division would give other shares.", "zero_of_the_shifts": "The blank only adds HfO₂ to HfO₂, which should shift nothing, yet its vacuum step lies 0.26 ± 0.05 V from that of the stack with no layer, for an unknown cause. So the zero of these shifts is unsure by about that much, and those from the blank were mostly more negative than the measured ones.", "threshold_shift_of_all_cells_V": {"mean": -0.703, "standard_error": 0.071, "cells": 127, "mean_from_the_stack_with_no_layer": -0.442}, "r2SCAN": {"vacuum_step_hafnia_less_silica_eV": -1.691, "slab_gap_eV": 3.523, "highest_filled_state_shares": {"O": 0.94, "Si": 0.05, "Hf": 0.0, "Ca": 0.01, "In": 0.0}, "lowest_empty_state_shares": {"O": 0.51, "Si": 0.01, "Hf": 0.19, "Ca": 0.01, "In": 0.28}, "threshold_shift_V": -0.134, "largest_force_left_eV_per_angstrom": 0.106, "dopants": {"Ca": {"effective_coordination_number": 4.9, "oxygen_bond_angstrom": 2.367, "share_of_its_oxygens_on_Si": 0.65, "share_of_its_oxygens_on_Hf": 0.62}, "In": {"effective_coordination_number": 4.85, "oxygen_bond_angstrom": 2.133, "share_of_its_oxygens_on_Si": 0.11, "share_of_its_oxygens_on_Hf": 0.89}}, "Si_O_Si_bridges": 37, "oxygens_on_one_Si": 22, "O_O_bonds": 0}, "structure_from_the_learned_potentials": {"cell_angstrom": [10.5, 10.5, 29.0], "elements": "O Si O O O O O O Si Si O O O Si O O O Si O O Si O O O Si Si O Si Si Si Si O O O O O O Si Si O Si O Si O O O O O Si Si O O O Si O O O Si O O Si O Si O O Si Si O O O O O Hf O O O Hf O O O O O O O O O Hf O Hf O O O O O O O Hf O O O O O Hf O Hf O O O Hf O Hf Hf Hf O O O Hf O Hf Hf O O O Hf Hf O Hf O Hf O O Hf O O O Hf O Hf Hf Hf O Hf O O Ca In Ca O O O O O O Ca Ca Ca O O O Ca In", "tags": "11000011000111110101000110110001100010001001010111000100100101010110100021211122221122221212212211122111121222221212111121122122212211111212211111111111111111111", "positions_angstrom": [[9.437, 6.139, 20.001], [0.805, 1.29, 9.486], [7.84, 9.416, 5.82], [8.157, 5.403, 7.609], [1.144, 0.239, 6.066], [3.814, 4.537, 5.807], [7.31, 5.35, 14.245], [6.924, 0.925, 9.76], [5.002, 1.686, 6.342], [2.759, 5.348, 6.77], [5.724, 2.92, 5.596], [7.393, 6.366, 16.53], [4.896, 4.175, 18.403], [7.92, 1.84, 12.904], [6.297, 2.217, 13.022], [5.166, 5.143, 15.634], [7.448, 3.324, 9.117], [9.928, 3.649, 11.227], [1.737, 1.59, 8.189], [5.015, 0.515, 14.774], [8.158, 5.497, 5.981], [0.932, 2.723, 5.868], [3.029, 6.828, 6.188], [9.295, 4.716, 10.101], [10.428, 8.766, 14.687], [9.995, 9.21, 8.872], [9.804, 8.604, 10.327], [1.116, 3.303, 16.613], [6.322, 9.556, 6.386], [4.019, 7.942, 6.804], [8.679, 4.283, 8.659], [5.32, 5.741, 10.164], [7.475, 7.719, 12.717], [1.177, 5.092, 6.668], [6.14, 9.698, 8.004], [0.122, 8.522, 5.824], [4.066, 0.92, 12.301], [4.744, 5.787, 8.666], [5.435, 4.437, 6.051], [9.903, 0.354, 8.922], [4.416, 6.216, 14.56], [5.652, 0.36, 5.725], [0.051, 3.935, 6.446], [4.628, 5.75, 12.986], [9.838, 3.474, 7.841], [4.841, 2.39, 10.272], [8.956, 8.503, 7.86], [2.209, 0.989, 10.451], [3.841, 1.055, 10.695], [6.19, 2.262, 9.24], [4.578, 7.365, 8.24], [5.369, 8.294, 5.972], [9.338, 4.465, 5.492], [6.813, 5.043, 15.777], [8.583, 6.984, 5.581], [2.973, 9.179, 6.713], [0.02, 2.394, 10.34], [1.333, 9.26, 6.67], [5.412, 1.902, 7.887], [5.328, 7.592, 14.683], [9.041, 8.372, 6.238], [4.565, 10.236, 10.032], [1.845, 1.586, 6.569], [6.825, 8.921, 10.509], [5.596, 4.886, 7.613], [4.816, 1.6, 13.577], [6.143, 10.014, 9.571], [3.397, 1.702, 6.159], [9.493, 7.436, 14.947], [3.217, 5.222, 8.352], [0.969, 8.95, 8.227], [6.674, 5.241, 5.352], [6.491, 7.715, 23.222], [1.335, 10.24, 18.695], [10.447, 5.976, 23.595], [0.044, 7.564, 17.76], [7.45, 7.424, 14.698], [1.337, 5.453, 19.491], [2.389, 9.473, 23.642], [5.194, 9.464, 23.591], [2.707, 4.217, 21.818], [10.488, 4.228, 21.632], [1.301, 1.701, 16.762], [10.095, 9.174, 13.167], [2.389, 5.967, 23.636], [7.963, 0.718, 21.831], [6.489, 0.716, 23.218], [7.635, 9.469, 23.648], [2.986, 4.237, 19.33], [10.494, 0.72, 21.635], [10.029, 9.912, 15.757], [10.439, 2.48, 23.586], [2.713, 0.718, 21.827], [2.573, 3.723, 17.396], [5.244, 7.71, 21.633], [7.966, 7.722, 21.837], [5.411, 9.976, 16.465], [7.069, 3.606, 16.433], [3.983, 9.645, 20.052], [5.237, 4.214, 21.625], [2.383, 2.472, 23.637], [6.502, 2.236, 19.549], [5.278, 0.686, 19.459], [6.037, 9.5, 18.524], [8.415, 0.494, 15.899], [10.496, 7.734, 21.642], [3.749, 2.285, 19.926], [7.96, 4.224, 21.825], [3.827, 5.967, 22.109], [7.63, 2.469, 23.637], [9.078, 5.972, 22.121], [1.24, 4.221, 23.215], [6.108, 4.891, 19.684], [5.242, 0.711, 21.63], [4.164, 0.919, 17.688], [5.192, 5.96, 23.587], [4.517, 7.958, 19.092], [9.321, 9.188, 19.939], [0.631, 7.382, 19.631], [8.605, 9.084, 11.802], [5.188, 2.468, 23.584], [6.223, 6.774, 19.141], [6.668, 1.102, 16.954], [1.245, 7.722, 23.225], [1.24, 0.721, 23.22], [7.935, 4.465, 18.894], [3.829, 9.468, 22.114], [7.635, 5.965, 23.646], [9.073, 2.473, 22.112], [2.86, 6.062, 14.877], [10.445, 9.48, 23.606], [3.824, 2.468, 22.107], [9.186, 2.44, 19.929], [7.254, 9.278, 15.748], [9.147, 1.218, 17.619], [10.128, 4.251, 19.453], [8.498, 1.747, 14.404], [6.485, 4.217, 23.214], [2.315, 1.421, 18.454], [9.082, 9.473, 22.126], [2.714, 7.72, 21.83], [7.752, 2.609, 18.104], [4.009, 5.899, 20.043], [1.431, 8.362, 15.182], [5.357, 7.534, 11.615], [10.002, 0.535, 19.444], [4.639, 3.006, 16.363], [4.016, 2.862, 14.127], [4.022, 8.657, 17.139], [2.474, 7.736, 18.906], [8.087, 0.426, 12.194], [1.047, 3.945, 15.178], [0.507, 4.25, 12.178], [2.344, 4.286, 13.405], [8.15, 7.616, 18.407], [6.283, 4.479, 12.195], [8.523, 3.095, 12.022], [10.362, 3.982, 17.456], [1.299, 2.822, 19.5], [0.709, 6.118, 15.783], [1.833, 8.791, 17.155]]}, "structure_after_r2SCAN": {"cell_angstrom": [10.5, 10.5, 29.0], "elements": "O Si O O O O O O Si Si O O O Si O O O Si O O Si O O O Si Si O Si Si Si Si O O O O O O Si Si O Si O Si O O O O O Si Si O O O Si O O O Si O O Si O Si O O Si Si O O O O O Hf O O O Hf O O O O O O O O O Hf O Hf O O O O O O O Hf O O O O O Hf O Hf O O O Hf O Hf Hf Hf O O O Hf O Hf Hf O O O Hf Hf O Hf O Hf O O Hf O O O Hf O Hf Hf Hf O Hf O O Ca In Ca O O O O O O Ca Ca Ca O O O Ca In", "tags": "11000011000111110101000110110001100010001001010111000100100101010110100021211122221122221212212211122111121222221212111121122122212211111212211111111111111111111", "positions_angstrom": [[9.238, 6.04, 19.886], [0.774, 1.305, 9.474], [7.84, 9.416, 5.82], [8.157, 5.403, 7.609], [1.144, 0.239, 6.066], [3.814, 4.537, 5.807], [7.124, 5.289, 14.153], [6.875, 0.933, 9.777], [5.002, 1.686, 6.342], [2.759, 5.348, 6.77], [5.724, 2.92, 5.596], [7.254, 6.293, 16.432], [4.73, 4.036, 18.326], [7.868, 1.817, 12.842], [6.241, 2.178, 12.927], [4.996, 5.132, 15.576], [7.448, 3.324, 9.117], [9.884, 3.658, 11.209], [1.737, 1.59, 8.189], [4.918, 0.492, 14.677], [8.158, 5.497, 5.981], [0.932, 2.723, 5.868], [3.029, 6.828, 6.188], [9.274, 4.734, 10.092], [10.271, 8.714, 14.613], [9.995, 9.21, 8.872], [9.77, 8.594, 10.316], [0.953, 3.232, 16.477], [6.322, 9.556, 6.386], [4.019, 7.942, 6.804], [8.679, 4.283, 8.659], [5.3, 5.716, 10.166], [7.358, 7.682, 12.659], [1.177, 5.092, 6.668], [6.14, 9.698, 8.004], [0.122, 8.522, 5.824], [4.015, 0.885, 12.231], [4.744, 5.787, 8.666], [5.435, 4.437, 6.051], [9.903, 0.354, 8.922], [4.257, 6.21, 14.502], [5.652, 0.36, 5.725], [0.051, 3.935, 6.446], [4.47, 5.744, 12.932], [9.838, 3.474, 7.841], [4.801, 2.418, 10.25], [8.956, 8.503, 7.86], [2.153, 0.998, 10.444], [3.787, 1.074, 10.64], [6.174, 2.279, 9.24], [4.578, 7.365, 8.24], [5.369, 8.294, 5.972], [9.338, 4.465, 5.492], [6.641, 4.983, 15.689], [8.583, 6.984, 5.581], [2.973, 9.179, 6.713], [-0.01, 2.411, 10.324], [1.333, 9.26, 6.67], [5.412, 1.902, 7.887], [5.172, 7.582, 14.617], [9.041, 8.372, 6.238], [4.49, 10.272, 9.938], [1.845, 1.586, 6.569], [6.712, 8.926, 10.506], [5.596, 4.886, 7.613], [4.764, 1.583, 13.486], [6.079, 10.035, 9.556], [3.397, 1.702, 6.159], [9.331, 7.379, 14.834], [3.217, 5.222, 8.352], [0.969, 8.95, 8.227], [6.674, 5.241, 5.352], [6.296, 7.604, 23.109], [1.146, 10.168, 18.573], [10.252, 5.866, 23.482], [-0.147, 7.46, 17.657], [7.298, 7.374, 14.623], [1.143, 5.345, 19.382], [2.194, 9.362, 23.53], [4.999, 9.353, 23.479], [2.513, 4.107, 21.706], [10.294, 4.118, 21.519], [1.123, 1.627, 16.618], [9.976, 9.151, 13.104], [2.195, 5.856, 23.523], [7.769, 0.608, 21.718], [6.295, 0.605, 23.106], [7.441, 9.358, 23.535], [2.793, 4.14, 19.22], [10.3, 0.609, 21.522], [9.85, 9.825, 15.711], [10.245, 2.369, 23.473], [2.519, 0.607, 21.714], [2.401, 3.629, 17.285], [5.05, 7.599, 21.52], [7.772, 7.612, 21.724], [5.233, 9.886, 16.351], [6.866, 3.535, 16.328], [3.798, 9.526, 19.943], [5.042, 4.104, 21.513], [2.189, 2.361, 23.524], [6.326, 2.086, 19.481], [5.072, 0.58, 19.348], [5.844, 9.398, 18.4], [8.251, 0.423, 15.811], [10.302, 7.623, 21.53], [3.547, 2.162, 19.811], [7.766, 4.113, 21.712], [3.633, 5.856, 21.996], [7.436, 2.358, 23.524], [8.884, 5.862, 22.008], [1.045, 4.11, 23.102], [5.923, 4.806, 19.591], [5.048, 0.6, 21.518], [3.978, 0.818, 17.561], [4.998, 5.849, 23.474], [4.322, 7.854, 18.964], [9.138, 9.092, 19.826], [0.435, 7.272, 19.52], [8.501, 9.043, 11.742], [4.994, 2.357, 23.471], [6.025, 6.675, 19.009], [6.49, 1.013, 16.867], [1.051, 7.612, 23.112], [1.046, 0.611, 23.107], [7.728, 4.358, 18.791], [3.635, 9.357, 22.001], [7.441, 5.855, 23.533], [8.879, 2.362, 21.999], [2.703, 6.056, 14.818], [10.251, 9.37, 23.493], [3.629, 2.358, 21.994], [8.989, 2.343, 19.822], [7.098, 9.215, 15.657], [8.964, 1.152, 17.525], [9.933, 4.148, 19.322], [8.401, 1.712, 14.358], [6.291, 4.106, 23.101], [2.128, 1.339, 18.308], [8.888, 9.362, 22.013], [2.52, 7.61, 21.717], [7.527, 2.501, 18.009], [3.827, 5.79, 19.931], [1.266, 8.296, 15.092], [5.241, 7.528, 11.595], [9.821, 0.446, 19.333], [4.484, 2.951, 16.258], [3.981, 2.871, 14.0], [3.828, 8.574, 17.024], [2.287, 7.611, 18.794], [8.038, 0.395, 12.147], [0.932, 3.891, 15.051], [0.445, 4.308, 12.144], [2.285, 4.289, 13.31], [7.951, 7.565, 18.312], [6.128, 4.447, 12.146], [8.489, 3.075, 11.989], [10.202, 3.91, 17.326], [1.1, 2.718, 19.373], [0.517, 6.038, 15.639], [1.648, 8.697, 17.062]]}, "run_times": ["melt and quench of 2 cells with the learned potential PET-MAD, 64 runs (161 atoms): 2,178 to 7,550 s each on 4 vCPUs (AMD EPYC, Intel Xeon).", "r²SCAN relaxation, 127 runs (161 atoms): 115 to 838 s each on 16 vCPUs (AMD EPYC, Intel Xeon).", "HSE06 single point, 4 runs (161 atoms): 594 to 730 s each on 16 vCPUs (AMD EPYC)."]}